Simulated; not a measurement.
{"formula": "K3LiIrO4", "space_group": "C2/c", "property": "band gap and magnetic moments under pressure", "method": {"name": "r²SCAN, from cells of slightly less and more volume with the shape and atoms relaxed, at 0 K", "program": "dft", "known_error": "In our tests of r²SCAN on nine mostly stiff crystals without moments, the gap's dE/d ln V was on average 1.0 eV from the measured one and its dE/dP 7 meV per GPa, though a soft crystal's error per GPa can be many times that, and those tests say nothing of a magnet's slopes."}, "notes": ["The slopes leave out spin–orbit coupling, which can change them.", "The remaining notes are on the crystal's structure and ground state.", "With spin–orbit coupling a gap in r²SCAN is usually too narrow, so it needn't be nearer the real one than the gap without.", "The magnetic orders were compared without spin–orbit coupling, which is strong on Ir, and can change which is lowest.", "r²SCAN can choose the wrong magnetic order, or give one to a crystal that really has none."], "caution": "Some of these results are doubtful; see the notes after them.", "values": {"gap_slope_with_pressure_meV_per_GPa": -13.5, "gap_slope_with_log_volume_eV": 0.58, "least_direct_gap_slope_with_log_volume_eV": 0.49, "log_moment_slope_with_log_volume": 0.06, "hydrostatic_bulk_modulus_GPa": 43.0}, "structure": {"cell": {"a": 10.671, "b": 9.657, "c": 5.876, "beta": 104.23}, "sites": [["K", "4e", 0, 0.0953, 0.25], ["K", "8f", 0.1545, 0.4111, 0.4751], ["Li", "4e", 0, 0.7691, 0.25], ["Ir", "4c", 0.25, 0.25, 0], ["O", "8f", 0.0886, 0.3237, 0.0296], ["O", "8f", 0.1575, 0.1381, 0.7436]], "relaxed_in": "r²SCAN", "starting_structure": "a calculated one from the Materials Project"}, "ground_state": {"method": "r²SCAN", "program": "dft", "energy_above_hull_meV_per_atom": 0, "band_gap_eV": 1.21, "band_gap_with_spin_orbit_eV": 1.08, "magnetic_order": "antiferromagnetic"}, "notes_on_the_results": {"notes": ["With 2% less and more volume (steps of 0.02 in ln V), and the shape and atoms relaxed, in the same magnetic order, the pressure changes by +0.90 and −0.82 GPa, which is a bulk modulus of 43.0 GPa. Each 1% of volume changes a by 0.21%, b by 0.36% and c by 0.41%, and the angles too.", "The r²SCAN gap changes by −12 meV when squeezed and by +11 meV when stretched, so dE/d ln V is 0.58 eV and dE/dP is −13.5 meV per GPa.", "The least direct gap changes by −10 meV when squeezed and by +9 meV when stretched, so its dE/d ln V is 0.49 eV and its dE/dP is −11.3 meV per GPa.", "The integral of the spin density's size, which is 0.35 μB per atom, changes by −0.13% when squeezed and by +0.12% when stretched, so d ln m/d ln V is 0.06.", "A slope of under 1 eV in the volume is within the method's error, so even its sign is unsure.", "The remaining notes are on the crystal's structure and ground state.", "The ground state's band edges weren't searched for again with spin–orbit coupling, so its gap with that may be too wide.", "Without a U, the gap in r²SCAN of a compound with moments on an open d shell can be several times too narrow."]}, "run_times": {"this_property": ["r²SCAN relaxation in a fixed cell, 7 runs (36 atoms, 72 k-points, spin-polarised): from 36 s (2 steps) to 61 s (3 steps) on 16 vCPUs (AMD EPYC), summing to 5.9 min.", "r²SCAN single point with band energies, 3 runs (36 atoms, 72 k-points, bands at 75 k-points, spin-polarised): 55 to 72 s each on 16 vCPUs (AMD EPYC), summing to 3.2 min.", "Together these used 2.4 vCPU-hours."]}}